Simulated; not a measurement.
{"formula": "Au2Al2Bi", "space_group": "I4/mmm", "property": "plasma frequency and Fermi velocity", "method": {"name": "r²SCAN", "program": "The DFT code and BoltzTraP2 26.3.1", "known_error": "In our tests on 28 metals, its plasma frequencies missed the measured ones by 13% in the median and were mostly too high, most of all in the magnets Fe and FeSn, at 1.7 and 2.6 times the measured."}, "notes": ["BoltzTraP2 interpolated the bands from 187 irreducible k-points. The sums over the Fermi surface are at 300 K, without spin–orbit coupling. The plasma frequency is Drude's, unscreened. All electrons are taken to have one mean free path λ, which isn't calculated. Correlations that make electrons heavier are left out."], "values": {"plasma_frequency_eV": 6.87, "rms_fermi_velocity_1e5_m_per_s": 10.7, "resistivity_times_mean_free_path_1e-16_ohm_m2": 11.7, "lowest_plasma_frequency_eV": 5.63, "highest_plasma_frequency_eV": 7.41, "resistivity_times_mean_free_path_along_best_axis_1e-16_ohm_m2": 10.2, "resistivity_times_mean_free_path_along_worst_axis_1e-16_ohm_m2": 16.4}, "structure": {"cell": {"a": 4.101, "c": 11.934}, "sites": [["Au", "4e", 0, 0, 0.3801], ["Al", "4d", 0, 0.5, 0.25], ["Bi", "2a", 0, 0, 0]], "relaxed_in": "r²SCAN", "starting_structure": "a calculated one from the Alexandria database"}, "ground_state": {"method": "r²SCAN", "program": "dft", "energy_above_hull_meV_per_atom": 105, "magnetic_order": "none"}, "notes_on_the_results": {"notes": ["The plasma frequency is 7.41 eV in the ab plane and 5.63 along c, with a root mean square of 6.87. On their own k-mesh, these sums have 0.31 states per eV and atom at the Fermi level.", "The resistivity times λ is 10.2 × 10⁻¹⁶ Ω m² in the ab plane and 16.4 along c, with a harmonic mean of 11.7."]}, "run_times": {"this_property": ["r²SCAN single point with band energies, 3 runs (5 atoms, 512 k-points): from 7 s (bands at 87 k-points) to 17 s (bands at 320 k-points) on 4 vCPUs (AMD EPYC), summing to 39 s.", "BoltzTraP2, band interpolation and Boltzmann transport, 2 runs (5 atoms, 5 bands): 13 s (187 irreducible k-points) and 14 s (87 irreducible k-points) on 4 vCPUs (Intel Xeon).", "Together these used 4.4 vCPU-minutes."]}}